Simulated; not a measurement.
{"property": "adsorption energy", "adsorbate": "Ir(MeCp)(chd)", "adsorbate_name": "(1,3-cyclohexadiene)(methylcyclopentadienyl)iridium", "adsorbate_formula": "C12H15Ir", "surface": "bare Ir(111)", "series": ["Adsorption of compounds of Ir on bare Ir(111), changing the ligands"], "definition": "The energy of the slab with one adsorbate, less those of the relaxed clean slab and the free adsorbate, so that a negative one means binding. It has no zero-point, thermal or spin–orbit term.", "method": "Plane-wave PAW DFT, with a dipole correction and Gaussian smearing of 0.2 eV, extrapolated to none. r²SCAN+rVV10 relaxed the slabs at a cutoff of 570 eV with a shifted 2×2 mesh, and their energies are single points with a shifted 3×3 mesh. rev-vdW-DF2 and vdW-DF2 each relaxed the lowest structure and its references again, with no search of its own (so a looser form may be lower in it) and with the slab scaled to its own lattice, at 510 eV (570 for vdW-DF2). The free adsorbate is in a box, at Γ with 0.01 eV of smearing, relaxed from a conformer that the learned potential OrbMol chose. The DFT code's cutoffs are the middle of a smooth edge, and its single points have its search for lower electronic states. The slab's runs have no spin.", "slab": "The slab was cut from the bulk crystal, with 4 atomic layers. The lowest 2 are held at the bulk's places. Its cell has 64 Ir, and one adsorbate on one side, which is 0.98 per nm².", "search": "The learned potential PET-MAD with D3 and another learned potential proposed poses from 240 starts and 48 further moves. DFT took a few steps in 14 trials, and went on to relax 2. The search was for the whole molecule, and didn't look for its reactions, whose products may lie much lower. A further search with PET-MAD, from 80 more starts, let the molecule's ligands slip on its metal, and DFT's trials include its best whole poses. Starts were put in contact, so a barrier may lie between the gas and a structure here.", "known_errors": "Against 16 measured energies of NH₃ and small organic molecules on Cu, Ag, Au and Pt, r²SCAN+rVV10 failed our check. It missed them by 0.22 eV on average (31% of their mean), always binding too strongly, and changes between like cases by 0.22 eV (42%). The other methods' errors in the energies were 11% in rev-vdW-DF2, 34% in vdW-DF2 and 55% in RPBE (4 cases). None of those adsorbates had Ir. Against the RPA on its own structures, on Cu, Ru, Mo and TiN, r²SCAN+rVV10 bound molecules more strongly by 0.42 eV on average (44%, in 38 cases), and atoms and radicals by 0.45 eV (12%, in 17). rev-vdW-DF2 did so by 21% and 13%. In 70 random cases, two searches that were at least as thorough as this one differed by over 0.05 eV in five (by up to 1.2 eV, or about 50%), and in a sixth only one of them found a minimum with the molecule whole. So a lower structure is missed in a few per cent or more. In 25 cases, 1.3 to 2 times the area moved the energy by 0.02 eV on average (1%), and 0.19 at most. On ten metallic faces two more held layers moved CO's and O's energies by 0.06 eV on average (2%), and by 0.13 at most. ", "notes": ["A ligand has slipped or loosened, so that 5 of the molecule's 9 Ir–C bonds are still near a normal length."], "doubts": ["Some of these results are doubtful; see the notes after them."], "adsorption_energy_eV": {"r²SCAN+rVV10": -3.5, "rev-vdW-DF2": -3.04, "vdW-DF2": -1.8}, "agreement": "The 3 functionals agree on the sign. They span 1.70 eV, or 49% of r²SCAN+rVV10's value.", "in_r²SCAN+rVV10": {"geometry": {"about": "A bond here is a distance within 0.4 Å of the sum of two covalent radii, or 0.3 Å with H.", "binding": "Its Ir is bonded to 3 Ir of the surface; 4 of its C are each bonded to 1 Ir of the surface. Within the adsorbate 4 Ir–C bonds opened.", "bonds_to_the_surface": {"adsorbate Ir (which had bonds to 9 C) to surface Ir": {"ang": [2.54, 2.58, 2.8], "bond_index_ICOBI": [0.44, 0.34, 0.3]}, "adsorbate C (which had bonds to 2 C, 1 H and 1 Ir) to surface Ir": {"ang": [2.1, 2.16, 2.21], "bond_index_ICOBI": [0.58, 0.59, 0.4]}, "adsorbate C (which had bonds to 3 C and 1 Ir) to surface Ir": {"ang": [2.2], "bond_index_ICOBI": [0.46]}}, "height_of_its_lowest_C_over_the_outermost_Ir_ang": 2.03, "its_most_changed_bonds_free_and_adsorbed_ang": {"Ir–C": [[2.268, 4.234], [2.27, 4.172], [2.205, 3.171], [2.195, 2.849]], "C–C": [[1.427, 1.505], [1.438, 1.511], [1.436, 1.501], [1.423, 1.485]], "C–H": [[1.078, 1.094], [1.078, 1.092], [1.079, 1.092], [1.079, 1.088]]}, "largest_move_in_the_slab_but_for_H_ang": {"Ir": 0.27}, "shortest_distance_to_its_periodic_images_ang": 3.21}, "parts_of_the_energy_eV": {"straining_the_slab": 0.66, "straining_the_adsorbate": 6.3, "between_its_periodic_images_without_the_slab": -0.03, "joining_the_two_in_those_shapes": -10.43}, "rVV10's_term_within_the_whole_eV": -1.34, "bader_charges_e": {"net_on_the_adsorbate's_atoms": 0.1, "at_its_closest_bonds_before_and_after": {"adsorbate Ir (which had bonds to 9 C)": [0.56, 0.42], "adsorbate C (which had bonds to 3 C and 1 Ir)": [-0.09, -0.05], "adsorbate C (which had bonds to 2 C, 1 H and 1 Ir)": [-0.09, -0.09], "surface Ir": [-0.07, -0.09]}}, "dipole_of_the_free_adsorbate_debye": 1.01, "work_function_clean_and_covered_eV": [5.63, 3.89], "d_band_centre_of_the_clean_site_from_the_fermi_level_eV": {"Ir": -2.32}, "other_relaxed_structures": [{"binding": "Its Ir is bonded to 3 Ir of the surface; 2 of its C are each bonded to 1 Ir of the surface; 1 of its C is bonded to 2 Ir of the surface; 1 of its H is bonded to 1 Ir of the surface. Within the adsorbate 3 Ir–C bonds opened.", "closest_bonds": ["adsorbate Ir (which had bonds to 9 C) to surface Ir, 2.65 Å", "adsorbate Ir (which had bonds to 9 C) to surface Ir, 2.65 Å"], "energy_from_the_same_zero_eV": -2.61}], "structure": {"about": "In Å, from the slab's nearest atom, with z along the outward normal.", "cell_ang": [[10.844, 0.0, 0.0], [-5.422, 9.391, 0.0], [0.0, 0.0, 31.0]], "adsorbate": ["Ir -4.52 -1.07 2.11", "C -2.53 -1.26 2.79", "C -1.66 -2.41 2.36", "C -1.84 -3.74 3.01", "C -0.36 -1.85 2.08", "C -0.41 -0.37 2.02", "C -1.87 -0.04 2.21", "H -2.54 -1.24 3.88", "H -2.81 -4.19 2.75", "H -1.06 -4.45 2.73", "H -1.82 -3.62 4.11", "H 0.56 -2.39 2.33", "H 0.31 0.18 2.63", "H -2.08 0.91 2.69", "C -4.38 -0.41 5.15", "C -4.57 -1.93 5.08", "C -5.18 -2.34 3.76", "C -6.27 -1.58 3.24", "C -6.07 -0.16 3.29", "C -4.85 0.25 3.88", "H -4.96 0.02 5.99", "H -3.34 -0.15 5.35", "H -3.62 -2.45 5.22", "H -5.23 -2.28 5.89", "H -5.20 -3.41 3.54", "H -7.12 -2.01 2.72", "H -6.75 0.52 2.78", "H -4.57 1.30 3.73"], "nearest_atoms_of_the_slab": ["Ir 0.00 0.00 0.00", "Ir -2.74 0.00 0.23", "Ir -1.33 -2.44 0.19", "Ir 1.40 -2.38 -0.04", "Ir -4.04 -2.42 0.00", "Ir -5.44 0.03 -0.04", "Ir -6.76 -2.37 -0.03", "Ir -2.72 -4.74 -0.06", "Ir 0.02 -4.75 -0.05", "Ir -1.35 2.36 -0.05", "Ir -8.12 -0.01 -0.06", "Ir -6.78 2.33 -0.05", "Ir 1.37 2.33 -0.04", "Ir -4.05 2.35 -0.04", "Ir -5.41 -4.72 -0.04"]}}, "as_the_other_functionals_relaxed_it": {"rev-vdW-DF2": {"lattice_longer_by_percent": 0.6, "bond_from_its_Ir_to_Ir_ang": 2.56}, "vdW-DF2": {"lattice_longer_by_percent": 4.0, "binding": "Its Ir is bonded to 3 Ir of the surface; 4 of its C are each bonded to 1 Ir of the surface. Within the adsorbate 6 Ir–C bonds opened.", "bond_from_its_Ir_to_Ir_ang": 2.48}}, "orbital_levels_from_the_vacuum_eV": {"about": "An empty level within 1.2 eV of the vacuum is left out.", "r²SCAN+rVV10": {"free_adsorbate": {"highest_filled": -4.77}}}, "notes_on_the_results": {"doubts": ["It counts as whole, but has 4 Ir–C bonds stretched by over 18%, and so has gone part of the way to a reaction."]}, "runs_below": "They are those on the slab with its adsorbate, and any that ran out of memory. The references' had like inputs, and are left out with their warnings. The first steps were stopped after six on purpose, which the DFT code can call a failure.", "run_times": ["run in the DFT code that needed more memory: 67 s on 8 vCPUs (AMD EPYC).", "relaxations with a learned potential, and not DFT (92 atoms): 37 s on one shared H100.", "search for poses with the learned potential PET-MAD-S 1.6.0 and D3, 2 runs (92 atoms): 1,090 to 1,863 s each on 16 vCPUs (AMD EPYC).", "r²SCAN+rVV10 first steps from several poses in the DFT code, 4 runs (92 atoms): 568 to 1,616 s each on 8 vCPUs (AMD EPYC, Intel Xeon).", "r²SCAN+rVV10 relaxation, 3 runs (92 atoms): 666 to 1,007 s each on 8 vCPUs (AMD EPYC, Intel Xeon).", "r²SCAN+rVV10 single point, 2 runs (92 atoms): 564 to 1,828 s each on 8 vCPUs (AMD EPYC, Intel Xeon).", "rev-vdW-DF2 relaxation (92 atoms): 564 s on 8 vCPUs (AMD EPYC).", "rev-vdW-DF2 single point (92 atoms): 118 s on 16 vCPUs (Intel Xeon).", "vdW-DF2 relaxation (92 atoms): 889 s on 8 vCPUs (Intel Xeon).", "vdW-DF2 single point (92 atoms): 100 s on 16 vCPUs (AMD EPYC)."]}